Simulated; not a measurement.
{"formula": "Rb3Ce2NpS6", "space_group": "C2/m", "property": "relaxed structure and formation energy", "method": {"name": "r²SCAN+rVV10", "program": "dft", "known_error": "On compounds of Pa to Cm in our tests, with or without rVV10, it missed over 50 measured formation enthalpies by 0.07 to 0.08 eV per atom and 147 volumes by 2.2% on average."}, "notes": ["A learned potential took the relaxation's first steps, and DFT finished it. No distortion of lower symmetry was looked for, except any that an order of spins or orbitals brings, so the crystal may be unstable against one.", "The values with spin–orbit coupling rest on a further run, with no atom moved and the spins started along c. All the others leave it out. With Pa to Cm we haven't tested the coupling's effect on the formation energy against measurement, and it can differ much between functionals and between programs.", "The hull is built from a list of measured and predicted phases of these elements, in the same method. Most of those were relaxed by a learned potential and then loosely by DFT, which in a few left the potential's cell as it was.", "In our tests the cohesive energies of Th to Cm missed by up to 1 eV per atom.", "A label such as Rb1 counts that element's sites, in the structure's order.", "The formation energy is relative to bcc Rb, fcc Ce, α-Np and orthorhombic S₈.", "Our list of phases has no other structure of this formula, so none was compared.", "r²SCAN leaves the 4f electron of trivalent Ce at the Fermi level, which can make an insulator a metal. A partly filled 4f shell has several states in r²SCAN, and a calculation can end in one that is up to 0.1 eV per atom above the lowest.", "A partly filled 5f shell has several states in r²SCAN, and a calculation can end in one that is up to 0.1 eV per atom above the lowest, with another gap and another ranking of the magnetic orders.", "The moments on neptunium are the spins alone, without the orbital moment, which opposes the spin and is usually as large or larger. The real moments on neptunium, and their order, may be quite different, or they may vanish.", "Neptunium has no stable isotope, so this crystal is radioactive.", "r²SCAN+rVV10 can choose the wrong magnetic order, or give one to a crystal that really has none.", "The moment on Ce is the spin alone, without the orbital moment, which opposes the spin and is usually larger."], "caution": "Some of these results are doubtful; see the notes after them.", "values": {"formation_energy_eV_per_atom": -2.062, "energy_above_hull_meV_per_atom": 0, "cohesive_energy_eV_per_atom": 4.94, "band_gap_eV": 0.67, "gap_is_direct": false, "least_direct_gap_eV": 0.7, "density_g_per_cm3": 4.56, "volume_Å3_per_atom": 29.31, "magnetic_order": "ferromagnetic", "kind_of_order_is_decided_in_this_method": false, "net_moment_μB_per_formula_unit": 6.0, "formation_energy_with_spin_orbit_eV_per_atom": -2.043, "band_gap_with_spin_orbit_eV": 0.65, "dimensions_of_bonding": 3, "is_polar": false, "nearest_neighbours_Å": {"Np–S": 2.84, "Ce–S": 2.87, "Rb–S": 3.33}, "neighbours": {"Rb1": "6 S (4 at 3.33 and 2 at 3.36 Å) [RbS₆ octahedron, angles 77 to 103°]", "Rb2": "6 S (4 at 3.34 and 2 at 3.36 Å) [RbS₆ octahedron, angles 77 to 102°]", "Ce": "6 S (2 at 2.87 and 4 at 2.88 Å) [CeS₆ octahedron, angles 84 to 95°]", "Np": "6 S at 2.84 Å [NpS₆ octahedron, angles 86 to 94°]", "S1": "1 Np at 2.84 Å, 2 Ce at 2.88 Å and 3 Rb (2 at 3.34 and 1 at 3.36 Å)", "S2": "1 Np at 2.84 Å, 2 Ce at 2.87 and 2.88 Å and 3 Rb (1 at 3.33, 1 at 3.34 and 1 at 3.36 Å)"}, "lowest_mixture_of_other_formulas": [{"formula": "RbCeS2", "space_group": "R-3m", "share_of_atoms": 0.667, "formation_energy_eV_per_atom": -2.128, "structure_is_from": "the Materials Project"}, {"formula": "RbNpS2", "space_group": "R-3m", "share_of_atoms": 0.333, "formation_energy_eV_per_atom": -1.922, "structure_is_from": "Alexandria"}], "energy_above_that_mixture_meV_per_atom": -3}, "structure": {"cell": {"a": 7.308, "b": 12.658, "c": 7.982, "beta": 107.72}, "sites": [["Rb", "2a", 0, 0, 0], ["Rb", "4g", 0, 0.3323, 0], ["Ce", "4h", 0, 0.1662, 0.5], ["Np", "2d", 0, 0.5, 0.5], ["S", "4i", 0.2366, 0, 0.699], ["S", "8j", 0.2314, 0.3353, 0.6985]], "relaxed_in": "r²SCAN+rVV10", "before_relaxation": {"source": "a calculated one from the Alexandria database", "space_group": "C2/m", "cell": {"a": 7.278, "b": 12.608, "c": 8.058, "beta": 107.52}, "sites": [["Rb", "2a", 0, 0, 0], ["Rb", "4g", 0, 0.3325, 0], ["Ce", "4h", 0, 0.1666, 0.5], ["Np", "2d", 0, 0.5, 0.5], ["S", "4i", 0.2361, 0, 0.6943], ["S", "8j", 0.229, 0.3356, 0.694]]}}, "notes_on_the_results": {"notes": ["Through its 6 S, Ce shares edges with 3 Ce and 3 Np. Through its 6 S, Np shares edges with 6 Ce. That count leaves out Rb.", "The magnetic order is undecided, since the runs disagree on how the lowest states rank.", "The magnetic order is in doubt, since the runs that ranked the orders may have filled the orbitals differently.", "The band gap is indirect, from Γ to the zone-boundary point k = (0, 1, 0). Both edges of the gap belong to the majority spin. The least direct gap within one spin lies at the zone-boundary point k = (0, 1, 0). r²SCAN puts the filled 5f levels of neptunium too high and the empty ones too low, so the real gap may be much wider than r²SCAN's. Here k is in the reciprocal axes of the conventional cell.", "Spin–orbit coupling changes the gap by at most a third, and on average narrows the direct gaps by under a third of the least one, so the bands are taken not to be inverted by it."]}, "run_times": {"relaxation_and_ground_state": ["The learned potential PET-OMat, first guess at the structure, which DFT may not use (12 atoms): 18 s on 4 vCPUs (Intel Xeon).", "r²SCAN+rVV10 single point, 6 runs (12 atoms, spin-polarised): from 67 s (36 k-points, light settings) to 6.2 min (32 k-points, light settings) on 4 vCPUs (Intel Xeon), summing to 18 min.", "r²SCAN+rVV10 single point, 17 runs (spin-polarised): from 39 s (24 atoms, 21 k-points, light settings) to 13 min (24 atoms, 54 k-points) on 16 vCPUs (Intel Xeon), summing to 49 min.", "r²SCAN+rVV10 relaxation, 2 runs (spin-polarised): 2.9 min (24 atoms, 32 k-points, 4 steps) and 4.7 min (12 atoms, 4×4×4 k-mesh, 6 steps) on 16 vCPUs (Intel Xeon).", "r²SCAN+rVV10 relaxation, 2 runs (24 atoms, spin-polarised, 4 steps): 4.5 min (32 k-points) and 7.6 min (54 k-points) on 32 vCPUs (Intel Xeon).", "r²SCAN+rVV10 single point with band energies, 4 runs (12 atoms, spin-polarised): from 75 s (32 k-points, bands at 14 k-points) to 3.0 min (5×5×5 k-mesh, bands at 136 k-points) on 16 vCPUs (Intel Xeon), summing to 8.2 min.", "r²SCAN+rVV10+SOC single point with band energies, 2 runs (12 atoms, 32 k-points): 5.9 min (bands at 14 k-points) and 13 min (with a search for the band edges over many further k-points) on 16 vCPUs (Intel Xeon).", "Together these used 30 vCPU-hours."]}}